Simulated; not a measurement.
{"material": "amorphous Si₆₃Mg₃₇ oxide", "family": "silicate glasses and oxynitrides", "design": {"base": "Si", "second": "Mg", "second_percent": 37, "third": null, "third_percent": 0, "fourth": null, "fourth_percent": 0, "nitrogen": 0}, "nominal_atomic_percent": {"Mg": 14.07, "O": 61.98, "Si": 23.95}, "method": "One cell of this glass, which learned potentials quenched from the melt and DFT then relaxed. One cell's values scatter about the glass's. Springs kept the hot anions from pairing. So fast a quench leaves more disorder than a real glass has, and the composition may really crystallise or unmix. VASP then calculated the cells in r²SCAN+rVV10 at one k-point, without spin. A cell counts as relaxed if no force is over 0.15 eV/Å. A learned potential proposes how the ions follow a strain or a field, and directions in which it slides are pinned. That can leave one cell's modulus a fifth too high. The moduli are Voigt's averages, an upper bound. Neighbours are counted within 1.32 times the cation's usual distance to its three nearest anions, and their means are over the cations. The mean bond length averages each kind of bond's median. The formation energy is from the elements' crystals and molecules, whose runs had their own cutoff and k-meshes, with no correction. The electrons' responses are plain r²SCAN's. The spectrum is of independent electrons on a finer mesh, with the empty bands raised by HSE06's shift. Tauc's line is fitted where α is 30,000 to 200,000 per cm, and no gap is given where it ends well below the cells' lowest transitions. The index is at 633 nm, from ε∞ in a finite field, with that spectrum's dispersion.", "check_against_measurements": {"summary": "Against measurements on dense films and bulk glasses of oxides and oxynitrides, this method's mean error, and its root-mean-square error in a change, were: density 1% low and 5% (45 cases); Young's modulus 18% low and 21% (29 cases); index 1% high and 3% (34 cases); dielectric constant κ 3% low and 37% (76 cases); Tauc gap 13% low and 23% (31 cases, and 1 with no value). Over amorphous materials of all sorts, they were 1% high and 2% for 50 bond lengths, and 1% high and 13% for 53 coordination numbers. No formation energy or thermal conductivity was compared.", "properties": {"density": {"bar": "met", "least_change_taken_as_resolved": "12%"}, "Young's modulus": {"bar": "missed, with an error in a change of 21% (23% among films), against a bar of 11% and 64% for predicting no change", "least_change_taken_as_resolved": "26%"}, "refractive index": {"bar": "missed, with an error in a change of 4.1% among films, against a bar of 3.5% and 19% for predicting no change", "least_change_taken_as_resolved": "7%"}, "dielectric constant κ": {"bar": "missed, with an error in a change of 37% (45% among films), against a bar of 15% and 90% for predicting no change", "least_change_taken_as_resolved": "45%"}, "Tauc gap": {"bar": "missed, with an error in a change of 23%, against a bar of 9% and 39% for predicting no change", "least_change_taken_as_resolved": "26%"}, "mean bond length": {"bar": "missed, with an error in a change of 2.7% among films, against a bar of 2% and 22% for predicting no change", "least_change_taken_as_resolved": "4%"}, "mean coordination number": {"bar": "missed, with an error in a change of 13% (15% among films), against a bar of 10% and 69% for predicting no change", "least_change_taken_as_resolved": "17%"}}}, "atoms_in_the_cell": {"Mg": 14, "O": 62, "Si": 24}, "density_g_per_cm3": 2.453, "youngs_modulus_gpa": 81.694, "mean_coordination": 4.132, "mean_bond_length_angstrom": 1.774, "formation_energy_ev_per_atom": -2.966, "static_dielectric_constant": 5.46, "refractive_index": 1.523, "tauc_gap_ev": 6.042, "bulk_modulus_gpa": 64.549, "shear_modulus_gpa": 31.687, "electronic_dielectric_constant": 2.291, "hse06_gap_between_levels_at_gamma_ev": 5.161, "failures": [], "structure_from_the_learned_potential": {"cubic_cell_side_angstrom": 11.088, "positions_angstrom": {"Mg": [[10.006, 5.168, 3.409], [7.535, 5.345, 6.122], [7.398, 9.027, 3.68], [1.444, 6.994, 0.484], [2.236, 3.965, 4.192], [3.249, 10.34, 4.317], [1.248, 4.347, 9.952], [4.585, 0.935, 6.352], [0.014, 1.115, 10.644], [10.262, 9.148, 10.128], [9.239, 3.649, 8.975], [8.736, 6.633, 9.18], [5.172, 7.647, 5.516], [3.544, 6.694, 8.565]], "O": [[4.516, 7.535, 9.944], [8.303, 4.985, 10.109], [6.242, 6.172, 0.281], [9.643, 8.224, 6.025], [6.918, 3.644, 0.691], [0.25, 10.662, 9.363], [0.833, 5.43, 4.111], [8.369, 5.735, 4.341], [7.207, 0.553, 8.982], [10.714, 2.641, 7.005], [10.498, 3.589, 2.179], [0.976, 8.045, 4.876], [7.122, 1.117, 0.476], [4.371, 2.44, 7.439], [7.941, 9.427, 7.772], [6.264, 8.862, 0.499], [4.26, 0.95, 4.402], [1.722, 6.421, 9.513], [4.065, 7.919, 7.132], [10.454, 7.622, 8.956], [10.661, 1.167, 3.49], [5.629, 2.087, 2.364], [8.744, 1.334, 5.882], [10.761, 4.993, 8.85], [6.593, 7.372, 3.097], [1.854, 10.858, 3.207], [5.298, 9.972, 8.302], [10.51, 7.117, 2.894], [4.193, 7.469, 1.405], [4.083, 8.507, 3.983], [8.306, 2.26, 2.542], [6.23, 4.797, 3.097], [3.812, 5.92, 3.638], [7.95, 6.769, 7.41], [9.272, 1.807, 9.997], [4.336, 3.552, 4.291], [8.592, 8.818, 1.869], [0.06, 0.171, 1.138], [8.294, 5.611, 1.757], [8.588, 10.325, 10.78], [0.603, 9.484, 6.994], [6.483, 0.226, 6.5], [2.017, 7.379, 2.579], [3.678, 10.33, 6.254], [0.84, 2.797, 0.001], [8.492, 7.876, 10.54], [9.714, 3.33, 4.556], [1.136, 5.126, 0.779], [7.475, 10.875, 4.042], [11.051, 8.329, 0.679], [2.156, 3.139, 6.088], [8.494, 3.823, 6.976], [7.008, 8.414, 5.558], [2.654, 9.779, 8.579], [3.594, 5.056, 7.633], [1.475, 0.79, 7.34], [5.66, 5.681, 5.505], [10.646, 9.658, 3.096], [6.489, 2.174, 4.854], [1.976, 3.183, 2.508], [0.689, 6.756, 7.002], [1.921, 3.138, 8.444]], "Si": [[5.316, 7.513, 0.198], [7.464, 5.124, 0.386], [7.005, 2.303, 1.556], [8.082, 0.759, 10.323], [0.391, 11.039, 2.673], [9.364, 2.805, 6.088], [0.878, 6.971, 3.694], [5.064, 5.017, 4.18], [7.367, 5.993, 3.09], [6.756, 10.532, 7.918], [3.658, 7.402, 2.91], [7.358, 0.816, 5.209], [0.948, 3.627, 1.404], [0.368, 6.444, 8.57], [3.915, 9.454, 7.576], [9.794, 2.437, 3.131], [7.863, 8.964, 0.373], [1.186, 2.348, 7.18], [3.279, 3.554, 7.431], [5.152, 2.14, 3.89], [8.137, 8.202, 6.678], [1.237, 10.449, 8.116], [0.161, 8.129, 6.278], [10.231, 8.536, 2.049]]}}, "structure_relaxed_by_dft": {"cubic_cell_side_angstrom": 11.074, "positions_angstrom": {"Mg": [[9.985, 5.162, 3.407], [7.524, 5.326, 6.126], [7.385, 9.02, 3.665], [1.449, 6.992, 0.482], [2.229, 3.948, 4.185], [3.254, 10.326, 4.316], [1.25, 4.34, 9.943], [4.567, 0.933, 6.351], [0.021, 1.102, 10.633], [10.24, 9.127, 10.105], [9.216, 3.641, 8.979], [8.729, 6.623, 9.161], [5.16, 7.646, 5.515], [3.541, 6.682, 8.554]], "O": [[4.503, 7.529, 9.929], [8.305, 4.986, 10.102], [6.238, 6.171, 0.282], [9.631, 8.211, 6.006], [6.904, 3.649, 0.695], [0.246, 10.641, 9.359], [0.833, 5.41, 4.098], [8.36, 5.739, 4.349], [7.199, 0.561, 8.961], [10.713, 2.625, 6.977], [10.486, 3.583, 2.177], [0.982, 8.029, 4.865], [7.109, 1.121, 0.465], [4.39, 2.443, 7.432], [7.944, 9.421, 7.755], [6.251, 8.863, 0.491], [4.256, 0.948, 4.404], [1.724, 6.406, 9.503], [4.059, 7.901, 7.126], [10.443, 7.608, 8.935], [10.644, 1.168, 3.513], [5.613, 2.086, 2.358], [8.732, 1.32, 5.876], [10.75, 4.972, 8.832], [6.584, 7.37, 3.076], [1.848, 10.84, 3.22], [5.296, 9.959, 8.295], [10.495, 7.107, 2.89], [4.196, 7.458, 1.404], [4.083, 8.508, 3.979], [8.291, 2.259, 2.538], [6.227, 4.792, 3.099], [3.813, 5.924, 3.634], [7.934, 6.762, 7.398], [9.269, 1.807, 9.981], [4.323, 3.552, 4.289], [8.581, 8.81, 1.866], [0.032, 0.18, 1.158], [8.295, 5.606, 1.761], [8.58, 10.317, 10.762], [0.604, 9.465, 6.987], [6.468, 0.223, 6.482], [2.016, 7.372, 2.568], [3.667, 10.315, 6.256], [0.826, 2.794, 11.069], [8.481, 7.868, 10.521], [9.685, 3.33, 4.55], [1.128, 5.128, 0.78], [7.442, 10.871, 4.012], [11.037, 8.325, 0.677], [2.171, 3.121, 6.075], [8.486, 3.806, 6.982], [6.994, 8.414, 5.542], [2.649, 9.751, 8.584], [3.577, 5.06, 7.605], [1.487, 0.781, 7.345], [5.657, 5.677, 5.507], [10.623, 9.645, 3.113], [6.484, 2.186, 4.847], [1.982, 3.172, 2.496], [0.689, 6.736, 6.985], [1.926, 3.133, 8.432]], "Si": [[5.31, 7.511, 0.196], [7.462, 5.127, 0.391], [6.99, 2.303, 1.551], [8.074, 0.761, 10.302], [0.382, 11.026, 2.69], [9.352, 2.793, 6.081], [0.88, 6.954, 3.684], [5.058, 5.015, 4.18], [7.362, 5.992, 3.093], [6.751, 10.52, 7.9], [3.656, 7.402, 2.905], [7.341, 0.816, 5.194], [0.946, 3.624, 1.4], [0.372, 6.425, 8.555], [3.911, 9.435, 7.576], [9.779, 2.433, 3.127], [7.851, 8.956, 0.371], [1.196, 2.337, 7.168], [3.286, 3.55, 7.421], [5.141, 2.143, 3.887], [8.126, 8.192, 6.659], [1.236, 10.426, 8.112], [0.161, 8.114, 6.263], [10.218, 8.53, 2.05]]}}, "run_times": ["melt and quench on the learned potential PET-MAD-S 1.6 (with VASP's single points, to correct its pressure), 6 runs (100 atoms): 4,714 to 4,876 s each on 4 vCPUs (AMD EPYC).", "r²SCAN+rVV10 relaxation in VASP, 6 runs (100 atoms): 342 to 1,594 s each on 16 vCPUs (AMD EPYC).", "r²SCAN response to a field in VASP, 4 runs (100 atoms): 866 to 1,294 s each on 16 vCPUs (AMD EPYC).", "r²SCAN response to a field in VASP (again, by damped steps, as the Born charges had missed their sum rule), 2 runs (100 atoms): 1,289 to 2,583 s each on 16 vCPUs (AMD EPYC).", "r²SCAN+rVV10 force constants in VASP, 4 runs (100 atoms): 325 to 578 s each on 16 vCPUs (AMD EPYC, Intel Xeon).", "r²SCAN+rVV10 elastic constants in VASP, 5 runs (100 atoms): 575 to 1,010 s each on 16 vCPUs (AMD EPYC).", "HSE06 levels in VASP, 4 runs (100 atoms): 136 to 214 s each on 16 vCPUs (AMD EPYC).", "r²SCAN optical spectrum in VASP, 4 runs (100 atoms): 368 to 657 s each on 16 vCPUs (AMD EPYC, Intel Xeon).", "r²SCAN+rVV10 elastic constants in VASP, with no result: 837 s on 16 vCPUs (AMD EPYC)."]}